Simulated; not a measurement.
{"fragment": "CH3CH2OH", "formula": "C2H6O", "covered_by": "(EtCp)*, 3 in the cell, or 1.9 a nm²", "abbreviations": {"EtCp": "ethylcyclopentadienyl, C7H9"}, "face": "Ir(111)", "about": "Part of a network of reactions for the thermal atomic layer deposition of Ir on itself. The slab was cut from the crystal at rev-vdW-DF2's lattice (a = 3.859 Å), and is 11.1 Å thick, with its lowest 67% of atoms held. In rev-vdW-DF2's tests of this slab with Cl, CO and an adatom, a finer k-mesh than the energies' moved an energy of adsorption by up to 0.02 eV (1.0%), a wider cell (where the site was the same) by 0.05 eV (2.3%), and more held layers by 0.06 eV (2.9%), where the percentages are of those energies' mean size.", "method": "Plane-wave PAW DFT in our DFT code. rev-vdW-DF2 made the structures and vibrations, from starts that learned potentials proposed, and r²SCAN+rVV10, optB88-vdW and RPBE are single points on those structures. optB88-vdW is close kin to rev-vdW-DF2, so their agreement shows little. RPBE has no dispersion, so it binds large fragments too weakly, to the slab and to each other. A star marks what is adsorbed. Energies are electronic, with no zero-point energy unless they say so. PET-MAD ran with D3 dispersion. The slab is Ir150, with its lowest 100 atoms held, in a cell of 1.61 nm² by 30 Å, with a dipole correction. Its k-mesh is 2×2 shifted for structures and 3×3 shifted for energies, which are extrapolated from a Gaussian smearing of 0.2 eV. Each energy had a search for lower electronic states. rev-vdW-DF2's also tested for a magnet, and the other methods have spin only where it found one. In a bond or a structure the slab's atoms are marked (s) and the layer's (l), and z is from the slab's highest atom under the layer alone. Atoms count as bonded within 1.22 times the sum of their covalent radii plus 0.1 Å, and hollows of different stacking aren't told apart. Wavenumbers are with the slab held still, so by the reduced mass the stretch of a bond to one of its atoms is too low, by up to about half where that atom is much the lighter. The layer is held still too, so the stretch of a heavy atom's bond to one of its light atoms can be several times too low. The layer's copies are spectators, and whatever the equation names is added to them. Every structure has that same count, which stay whole on the slab but are arranged anew, and its energy is taken against the layer alone, as its own search arranged it, which needn't be the lowest way. What is added can squeeze the spectators into the rest of a small cell, which can cost more than on a wide face at this coverage. Only a metal atom that is added, bare or in a complex, may bond to spectators, and not if one of its ligands is their like. Any other bond to one counts as another species, and so as another step. Whether such a layer would form, or last at a process's temperature, isn't tested here.", "the_layer_alone_in_rev-vdW-DF2": {"copies_by_their_bonds": {"C to 1 Ir (×5)": 3}}, "known_errors": ["Against 9 binding energies of H, O and small molecules on Ru, Rh and Ir, derived from measurements, the mean absolute error was 0.33 eV (29% of the mean size) in rev-vdW-DF2, 0.49 (43%) in r²SCAN+rVV10, 0.33 (29%) in optB88-vdW and 0.29 (25%) in RPBE. In rev-vdW-DF2, all of them were too strong. RPBE's error is mostly that of NH₃ and two alkanes, which it binds too weakly or not at all. In rev-vdW-DF2, 7 differences between them of over 0.2 eV (0.61 on average) were 25% off, and 100% had the right sign. So rev-vdW-DF2 missed our pass mark (0.2 eV and 25%, with differences under 50% off and 85% right in sign). Trends between faces are barely tested. No measured case had a halogen, a precursor or a large ligand, or was on Mo or a compound.", "That check is of clean faces. Among spectators only two values were checked, water's binding among O on Ru and CO's barrier to burning among O on Rh (with 0.44 of a layer, against the measured 0.5), and the mean absolute error was 0.18 eV (20% of the mean size) in rev-vdW-DF2, 0.33 (37%) in r²SCAN+rVV10, 0.18 (21%) in optB88-vdW and 0.27 (30%) in RPBE. These are too few for a pass.", "A lower arrangement may exist. A fragment that is no step's reactant has seldom had such a start.", "Of 161 random states and tops on covered faces, a search twice as long from another seed found one lower by over 0.1 eV for 29 (18%), by 1.12 eV at most, and only a higher one for 25. It found one for 1 of the 2 that had none.", "In 14 random cases with no spin in the narrower cells, VASP's r²SCAN+rVV10 gave the saddles' heights over their two ends within 0.008 eV of this program's on average (1.0% of their mean size), and 0.04 eV at worst."], "search": "The learned potential PET-MAD relaxed 73 starts, and then 32 changes to the lowest. Another learned potential relaxed the lowest again. DFT relaxed 4 of the proposed structures.", "reaction": "CH3CH2OH(g) → CH3CH2OH*", "its_energy_eV": {"covered": {"rev-vdW-DF2": -0.68, "r²SCAN+rVV10": -0.75, "optB88-vdW": -0.81, "RPBE": -0.11, "range": "0.70 eV, 119% of their mean size (0.13 eV without RPBE)", "signs": "agree"}, "clean": {"rev-vdW-DF2": -0.79, "r²SCAN+rVV10": -1.0, "optB88-vdW": -0.83, "RPBE": 0.04}}, "rise_from_the_clean_face_eV": {"rev-vdW-DF2": 0.11, "r²SCAN+rVV10": 0.25, "optB88-vdW": 0.02, "RPBE": -0.15, "range": "0.40 eV, 302% of their mean size (0.23 eV without RPBE)", "signs": "differ, but only by RPBE's"}, "in_rev-vdW-DF2": {"bonded": "no bond to the slab", "bonded_on_the_clean_face": "O to 1 Ir", "bonds_to_the_slab_Å": "none, and the nearest contact is 2.47 Å", "own_bonds_Å": {"C1–H2": 1.1, "C1–H3": 1.1, "C1–H4": 1.1, "C1–C5": 1.52, "C5–H6": 1.1, "C5–H7": 1.11, "C5–O8": 1.43, "O8–H9": 0.99}, "bader_charge_e": -0.08, "bader_charges_e": {"C1": 0.01, "H2": -0.01, "H3": -0.0, "H4": -0.02, "C5": 0.51, "H6": -0.01, "H7": 0.0, "O8": -1.07, "H9": 0.51}, "work_function_eV": {"the_layer_alone": 3.85, "with_it": 4.08}, "wavenumbers_cm-1": "33 47 65 80 109 134 267 358 411 776 861 1021 1059 1078 1243 1333 1340 1349 1419 1425 1443 2871 2891 2945 2969 2993 3323", "to_the_nearest_spectators_Å": ["H3–H(l) 2.43", "O8–H(l) 2.52", "O8–H(l) 2.91"], "structure_Å": "C1 0.00 0.00 3.55; H2 -0.96 0.43 3.90; H3 0.20 0.41 2.54; H4 0.80 0.32 4.23; C5 -0.08 -1.52 3.48; H6 -0.33 -1.94 4.47; H7 -0.87 -1.83 2.77; O8 1.17 -2.11 3.11; H9 1.21 -2.13 2.12; H(l) 2.05 1.99 2.38; H(l) 2.05 -4.43 2.66; H(l) 3.26 -0.23 2.34"}, "notes": ["Some of the clean face's values are from a cell of another width.", "CH3CH2OH* is bound differently on the clean face (O to 1 Ir), so the two faces' values are of unlike states."], "run_times": ["a search for a fragment's layers with the learned potential PET-MAD (262 atoms): 4,219 s on 16 vCPUs (AMD EPYC).", "anneals by molecular dynamics, and relaxations with a learned potential, and not DFT (198 atoms): 129 s on one shared H100.", "relaxations with a learned potential, and not DFT, 2 runs (198 to 207 atoms): 2 s each on one shared H100.", "rev-vdW-DF2 relaxation of a slab in our DFT code, 8 runs (198 to 207 atoms): 288 to 1,591 s each on 16 vCPUs (AMD EPYC, Intel Xeon).", "a run of our DFT code that needed more memory, 2 runs (198 atoms): 354 to 375 s each on 16 vCPUs (AMD EPYC).", "rev-vdW-DF2 single point on a slab in our DFT code, with a search for lower electronic states, 3 runs (198 to 207 atoms): 757 to 1,034 s each on 32 vCPUs (AMD EPYC).", "a search for a fragment's poses with the learned potential PET-MAD (159 atoms): 1,469 s on 16 vCPUs (Intel Xeon).", "a search for a fragment's poses among spectators with the learned potential PET-MAD (207 atoms): 1,187 s on 16 vCPUs (Intel Xeon).", "r²SCAN+rVV10 single point on a slab in our DFT code, with a search for lower electronic states (198 atoms): 1,107 s on 16 vCPUs (AMD EPYC).", "optB88-vdW single point on a slab in our DFT code, with a search for lower electronic states (198 atoms): 340 s on 16 vCPUs (AMD EPYC).", "RPBE single point on a slab in our DFT code, with a search for lower electronic states (198 atoms): 311 s on 16 vCPUs (AMD EPYC).", "rev-vdW-DF2 single point on a slab in our DFT code, with a search for lower electronic states (198 atoms): 130 s on 16 vCPUs (AMD EPYC).", "rev-vdW-DF2 force constants of an adsorbate by finite differences in our DFT code, 2 runs (207 atoms): 1,411 to 1,738 s each on 16 vCPUs (AMD EPYC).", "r²SCAN+rVV10 single point on a slab in our DFT code, with a search for lower electronic states (207 atoms): 397 s on 32 vCPUs (AMD EPYC).", "optB88-vdW single point on a slab in our DFT code, with a search for lower electronic states (207 atoms): 316 s on 32 vCPUs (Intel Xeon).", "RPBE single point on a slab in our DFT code, with a search for lower electronic states (207 atoms): 94 s on 32 vCPUs (AMD EPYC)."]}